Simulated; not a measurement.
{"what": "The least recoil energy that knocks HfF off a surface, as in sputtering and in the ion step of plasma atomic layer etching", "surface": "hydroxylated monoclinic HfO₂(-111), with 2.3 terminal OH and 2.3 bridging OH per nm², then modified (OH replaced by F: 6 in the cell, or 4.6 per nm²)", "kick": "It's given to the group HfF, led by its Hf, with ligands that it shared with its neighbours, along the outward normal. All its atoms get the same velocity, whereas a real collision usually hits one. Of a recoil of the Hf alone, only 90% would be the motion of the group as a whole, so its threshold could be quite different.", "series": "Other records change the material, its ending, the modifier, its coverage, the kicked atoms or the angle.", "method": "Born–Oppenheimer molecular dynamics in plane-wave PAW DFT, with r²SCAN in VASP, a cutoff of 400 eV and no dipole correction. It has Γ alone, Gaussian smearing of 0.08 eV, whose free energy it follows, and the PAW files F, H, Hf_pv and O.", "search": "The kicked atoms are given one common velocity, and the rest start still, at 0 K. Velocity Verlet moves them on VASP's forces, with no thermostat and a time step that keeps each move under about 0.1 Å. As bonds stretch, the electrons are solved again from spin-polarised starts, and a lower state is taken. A trial near the threshold then goes back to about where that state became the lower. The energy that it still gains is added to the outward motion of the kicked atoms and their ligands. A trial ends once the leading atom has turned back, or has come clear, with whatever it carries, by 2.5 Å more than the covalent radii's sum and at least 4 Å, or by 0.8 Å less once it's over the whole slab and pulled by under 0.2 eV/Å. One that does neither in 1.6 ps or 700 steps, or that nears the slab's next image, counts as not leaving. One that is clear counts as leaving if it has energy to spare. That is its kinetic energy along the normal, less the binding that remains and the numerical drift of the total energy, of which a hot molecule, or one with atoms that weren't kicked, is charged only its rise's share. The binding comes from the slab and the fragment calculated apart, each neutral and as it stands. Kicks are tried until one that takes it off and one that doesn't lie within 6%. That assumes that a stronger kick never does less, which can fail where the atom runs into others or can take them with it. Where that seemed likely, a weaker kick was tried too.", "limits": "This is one site and one direction, and counts only the first flight. What leaves is taken to be neutral, and the electrons stay in their lowest state that was found. Their total spin is free to change, which a real flight may be too quick for, and would then cost more. There are no vibrations, which would spread the threshold, and no spin–orbit coupling, which would lower it for a heavy open-shell atom. It isn't the ion energy at which sputtering begins, since an ion passes on only part of its energy, and that has to be turned outwards.", "check_against_measurements": "Three thresholds in r²SCAN were checked against electron-beam damage. A threshold's largest part is the energy to free an atom, which was checked by 24 elements' cohesive energies, without zero-point or spin–orbit terms. In r²SCAN those are a mean of 0.36 eV (6%) off, and the differences between elements 0.51 eV (25%), of which 94% have the right sign. The three thresholds meet the marks that were set beforehand, and those differences miss theirs, of 20%. Neither check has a surface of this sort, so it's unchecked.", "slab": "Hf₃₆F₆H₆O₇₂, over 131 Å². The slab was cut from the bulk crystal, with 3 trilayers, of which the lowest is held. Water was split on it, at places that were sought with the learned potential PET-MAD and ranked in r²SCAN+rVV10. Its back has the same ending, which is held too. Of the surface before its modification: A terminal OH can lean over to bridge two Hf at almost no change of energy, so an adsorbate can move it. On the like face of ZrO₂ every OH is bridging. The modified layer is the lowest, in r²SCAN+rVV10 in our DFT code, of those that learned potentials proposed after 10,182 trial structures. A plasma leaves a layer that is less ordered, and often thicker. Its lattice is r²SCAN+rVV10's, from our DFT code. Its free atoms were relaxed in r²SCAN in VASP, to a largest force of 0.04 eV/Å.", "threshold_in_r²SCAN": {"eV": 18.7, "between_eV": [18.52, 19.54], "found": "where the spare energy vanishes, by interpolation", "the_Hf_leaves_just_above_it_as": "HfF₂O", "note": "After a kick of 18.52 eV, HfF₂O comes clear, but too slowly along the normal to get away. It then still has 1.4 eV of sideways motion, and wasn't followed further, so it might bounce off, and a kick under this threshold remove it in the end."}, "the_kicked_atoms": {"about": "In r²SCAN, before the kick. Bonds are judged by distance, up to 1.25 times the covalent radii's sum, but none is counted between a compound's cations, and only one for an H on a non-metal. Bader's charges scatter by about 0.1 e between like atoms.", "kicked_mass_Da": 197.5, "depth_of_the_Hf_under_the_highest_atom_Å": 1.19, "bonds_to_the_rest_Å": {"Hf–O": [2.0, 2.08, 2.14, 2.16, 2.23], "Hf–F": [2.57], "F–Hf": [2.12]}, "bonds_within_the_group_Å": {"Hf–F": [2.15]}, "in_the_way": "Going straight, a kicked Hf would pass 2.28 Å from F 94. They're 2.57 Å apart at rest, and their covalent radii sum to 2.32. That atom is carried off too.", "Bader_charges_e": {"the_kicked_Hf": 2.68, "the_whole_group": 1.93, "mean_of_the_atoms_that_hold_it": {"F": -0.77, "Hf": 2.66, "O": -1.3}}, "the_slab's_gap_on_these_k_points_eV": 4.93}, "frozen_removal_energy": {"about": "The energy to take the kicked atoms far away with every atom frozen, theirs and the slab's, as single points on the r²SCAN structure. The slab and the free atoms are each neutral, and each the lowest that a few starting spins led to. The other methods start from r²SCAN's electronic states, and only rVV10 has long-range dispersion. Nothing relaxes, so it's more than a desorption energy.", "eV": {"r²SCAN": 22.21, "r²SCAN+rVV10": 22.61, "PBEsol": 21.79, "RPBE": 19.4, "HSE06": 22.19}, "the_methods": "agree that it costs energy", "spread_eV": 3.21, "spread_%_of_r²SCAN's": 14.4, "moments_in_r²SCAN_μB": {"free HfF": 1, "the slab that is left": 3.0}}, "trials_in_r²SCAN": [{"kick_eV": 15.74, "outcome": "the Hf turned back", "after_fs": 209, "steps_calculated": 85, "highest_rise_of_the_group's_centre_Å": 2.99, "drift_of_the_total_energy_%_of_the_kick": 3.3}, {"kick_eV": 18.52, "outcome": "HfF₂O comes clear, but would fall back", "after_fs": 370, "steps_calculated": 155, "highest_rise_of_the_group's_centre_Å": 4.49, "binding_that_remains_eV": 0.21, "spare_eV": -0.08, "drift_of_the_total_energy_%_of_the_kick": 4.3}, {"kick_eV": 19.54, "outcome": "HfF₂O leaves", "after_fs": 332, "steps_calculated": 148, "highest_rise_of_the_group's_centre_Å": 4.87, "binding_that_remains_eV": 0.1, "spare_eV": 0.35, "drift_of_the_total_energy_%_of_the_kick": 4.1}, {"kick_eV": 20.61, "outcome": "HfF₂O leaves", "after_fs": 227, "steps_calculated": 106, "highest_rise_of_the_group's_centre_Å": 4.54, "kinetic_energy_along_the_normal_eV": 1.24, "binding_that_remains_eV": 0.14, "spare_eV": 0.82, "drift_of_the_total_energy_%_of_the_kick": 2.9}, {"kick_eV": 24.4, "outcome": "HfF₂O leaves", "after_fs": 191, "steps_calculated": 100, "highest_rise_of_the_group's_centre_Å": 4.93, "kinetic_energy_along_the_normal_eV": 3.25, "binding_that_remains_eV": 0.23, "spare_eV": 2.7, "drift_of_the_total_energy_%_of_the_kick": 2.4}, {"kick_eV": 27.75, "outcome": "HfF₂O leaves", "after_fs": 175, "steps_calculated": 99, "highest_rise_of_the_group's_centre_Å": 5.16, "kinetic_energy_along_the_normal_eV": 4.98, "binding_that_remains_eV": 0.18, "spare_eV": 4.53, "gained_by_changes_of_spin_state_eV": 0.01, "drift_of_the_total_energy_%_of_the_kick": 1.7}, {"kick_eV": 31.39, "outcome": "HfF₂ leaves", "after_fs": 178, "steps_calculated": 101, "highest_rise_of_the_group's_centre_Å": 5.94, "kinetic_energy_along_the_normal_eV": 6.35, "binding_that_remains_eV": 0.48, "spare_eV": 5.57, "gained_by_changes_of_spin_state_eV": 0.16, "drift_of_the_total_energy_%_of_the_kick": 1.5}], "the_slowest_flight_that_left": {"about": "In r²SCAN, after the kick of 19.54 eV. The rise, the kinetic energy and the pull are along the normal, for the centre of mass of the kicked atoms with any ligands that hung on them, less any that have broken away. Their moment is that within the PAW spheres, which hold only part of it.", "columns": ["fs", "rise_Å", "kinetic_energy_eV", "the_cell's_potential_energy_eV", "pull_back_eV_per_Å", "moment_μB"], "rows": [[13.5, 0.58, 17.09, 2.22, 6.64, 0.0], [24.76, 1.01, 13.98, 4.52, 7.34, 0.0], [39.91, 1.53, 10.31, 7.44, 6.8, 0.0], [57.35, 2.04, 6.91, 9.83, 6.67, 0.0], [78.63, 2.52, 3.7, 10.72, 6.74, 0.0], [112.2, 3.02, 2.34, 11.95, -4.07, 0.0], [147.75, 3.5, 1.04, 11.36, 3.0, 0.0], [201.37, 4.02, 0.84, 13.23, 1.66, 0.0], [270.0, 4.5, 0.41, 14.31, 1.08, 0.0]], "hardest_pull_eV_per_Å": 7.34, "at_a_rise_of_Å": 1.01, "as_HfF₂O_comes_clear": {"angle_from_the_normal_deg": 53, "kinetic_energy_of_its_sideways_motion_eV": 1.35, "kinetic_energy_of_its_rotation_and_vibration_eV": 1.88, "kinetic_energy_of_the_slab_eV": 2.38, "largest_move_of_an_atom_of_the_slab_Å": 0.57}}, "tests_of_the_method": {"The frozen removal energy in r²SCAN on a shifted 2×2 mesh": {"eV": 22.25, "difference_eV": 0.05, "difference_%": 0.2}}, "structure": {"about": "In Å, with atoms counted from 0.", "cell": [[11.87, 0.0, 0.0], [-4.945, 11.033, 0.0], [0.0, 0.0, 24.3]], "symbols": ["H", "H", "H", "O", "O", "O", "H", "H", "H", "O", "O", "O", "O", "O", "O", "O", "O", "O", "Hf", "Hf", "Hf", "O", "O", "O", "Hf", "Hf", "Hf", "Hf", "Hf", "Hf", "O", "O", "O", "Hf", "Hf", "Hf", "O", "O", "O", "O", "O", "O", "O", "O", "O", "O", "O", "O", "Hf", "Hf", "O", "Hf", "O", "Hf", "O", "O", "O", "O", "O", "O", "Hf", "O", "Hf", "Hf", "O", "Hf", "O", "O", "F", "F", "O", "O", "O", "Hf", "Hf", "O", "Hf", "O", "Hf", "O", "O", "O", "O", "O", "O", "Hf", "O", "Hf", "Hf", "O", "Hf", "O", "O", "F", "F", "O", "O", "O", "Hf", "Hf", "O", "Hf", "O", "Hf", "O", "O", "O", "O", "O", "O", "Hf", "O", "Hf", "Hf", "O", "Hf", "O", "O", "F", "F"], "positions": [[0.148, 4.439, 2.0], [6.411, 8.122, 2.001], [5.751, 0.775, 2.004], [0.933, 4.409, 2.553], [7.196, 8.091, 2.554], [6.536, 0.742, 2.556], [1.708, 5.995, 2.787], [-3.897, 9.674, 2.787], [7.313, 2.317, 2.789], [2.221, 6.74, 3.193], [-3.384, 10.418, 3.194], [7.827, 3.063, 3.194], [-0.62, 7.793, 3.717], [10.59, 0.437, 3.717], [4.985, 4.115, 3.717], [4.84, 7.878, 3.891], [4.18, 0.523, 3.891], [-1.425, 4.201, 3.891], [9.5, 2.307, 4.263], [-1.71, 9.662, 4.263], [3.895, 5.984, 4.263], [2.403, 9.348, 4.307], [8.008, 5.67, 4.308], [1.743, 1.992, 4.309], [-1.849, 6.241, 4.467], [4.416, 9.918, 4.467], [3.756, 2.563, 4.468], [0.655, 3.841, 4.484], [6.92, 7.519, 4.484], [6.26, 0.164, 4.485], [-2.957, 8.05, 4.527], [8.253, 0.694, 4.528], [2.648, 4.372, 4.528], [1.168, 7.764, 4.787], [0.508, 0.409, 4.787], [6.774, 4.087, 4.787], [0.213, 5.793, 5.187], [6.478, 9.47, 5.187], [5.817, 2.116, 5.188], [-0.556, 2.245, 5.378], [5.71, 5.923, 5.378], [0.104, 9.6, 5.378], [2.897, 6.879, 5.728], [-2.708, 10.556, 5.728], [8.502, 3.201, 5.728], [-1.886, 6.487, 6.429], [6.628, 0.17, 6.809], [0.867, 7.667, 6.95], [-0.107, 5.661, 7.28], [5.986, 5.987, 7.579], [4.213, 0.412, 7.486], [-2.689, 10.877, 7.738], [9.643, 1.678, 7.753], [-2.844, 7.471, 7.997], [8.015, 5.496, 8.351], [1.642, 5.65, 8.537], [-1.115, 6.525, 8.849], [6.042, 6.478, 9.594], [-2.283, 10.941, 9.826], [-3.174, 7.39, 10.095], [2.171, 9.084, 10.465], [0.161, 5.149, 11.22], [-3.552, 9.399, 10.72], [-1.06, 6.908, 10.78], [0.889, 7.519, 10.547], [-1.32, 3.486, 11.124], [-1.469, 8.866, 11.277], [-2.297, 5.379, 11.471], [0.376, 2.546, 12.051], [-2.914, 10.529, 12.313], [4.379, 10.164, 6.429], [12.894, 3.848, 6.809], [7.132, 11.344, 6.95], [6.158, 9.338, 7.28], [12.251, 9.665, 7.579], [10.478, 4.09, 7.486], [3.576, 14.554, 7.738], [15.908, 5.356, 7.753], [3.421, 11.149, 7.997], [14.28, 9.174, 8.351], [7.907, 9.327, 8.537], [5.151, 10.203, 8.85], [12.308, 10.156, 9.594], [3.983, 14.618, 9.826], [3.091, 11.068, 10.095], [8.436, 12.761, 10.465], [6.426, 8.826, 11.22], [2.713, 13.076, 10.721], [5.205, 10.585, 10.78], [7.155, 11.196, 10.547], [4.946, 7.164, 11.124], [4.796, 12.544, 11.277], [3.968, 9.057, 11.471], [6.642, 6.224, 12.051], [3.35, 14.207, 12.313], [3.719, 2.809, 6.429], [12.233, -3.507, 6.809], [6.472, 3.989, 6.95], [5.498, 1.983, 7.28], [11.591, 2.31, 7.579], [9.818, -3.265, 7.486], [2.916, 7.199, 7.738], [15.248, -1.999, 7.753], [2.761, 3.794, 7.997], [13.62, 1.819, 8.351], [7.247, 1.972, 8.537], [4.49, 2.848, 8.85], [11.648, 2.801, 9.594], [3.323, 7.263, 9.826], [2.431, 3.713, 10.095], [7.776, 5.406, 10.465], [5.766, 1.471, 11.22], [2.053, 5.721, 10.72], [4.545, 3.23, 10.78], [6.494, 3.841, 10.547], [4.285, -0.191, 11.124], [4.136, 5.189, 11.277], [3.308, 1.702, 11.471], [5.981, -1.131, 12.051], [2.69, 6.852, 12.313]], "held_atoms": [0, 1, 2, 3, 4, 5, 6, 7, 8, 9, 10, 11, 12, 13, 14, 15, 16, 17, 18, 19, 20, 21, 22, 23, 24, 25, 26, 27, 28, 29, 30, 31, 32, 33, 34, 35, 36, 37, 38, 39, 40, 41, 42, 43, 44], "kicked_atoms": [65, 68], "direction_of_the_kick": [0, 0, 1], "moves_of_over_0.2_Å_by_the_end_of_the_trial_at_19.54_eV": {"O 57": [-0.06, -0.3, 0.09], "O 61": [0.07, 0.14, 0.15], "Hf 62": [0.19, -0.19, 0.12], "O 64": [0.08, 0.01, -0.31], "Hf 65": [-2.31, 0.92, 5.13], "O 66": [0.17, -0.21, 0.06], "O 67": [-0.29, 0.13, 0.2], "F 68": [-4.45, 1.62, 2.41], "F 69": [0.49, -0.23, 0.11], "Hf 74": [0.14, -0.04, 0.18], "O 79": [0.03, 0.07, 0.19], "O 82": [0.18, 0.11, 0.12], "O 83": [-0.28, -0.13, 0.11], "O 84": [0.46, 0.23, 0.23], "O 86": [0.01, -0.19, -0.26], "Hf 87": [-0.28, -0.09, -0.26], "Hf 88": [0.2, -0.26, -0.07], "O 89": [0.07, -0.06, 0.52], "Hf 90": [-0.1, -0.15, 0.16], "O 91": [-3.07, 2.04, 5.72], "F 93": [-0.22, -0.07, 0.08], "F 94": [-0.42, 3.08, 4.81], "O 104": [0.2, -0.15, 0.07], "O 107": [0.02, -0.43, 0.06], "O 114": [-0.08, -0.1, 0.56], "Hf 115": [-0.03, -0.08, 0.19], "O 116": [-0.27, -0.06, 0.1], "O 117": [-0.2, -0.06, 0.1], "F 119": [0.02, 0.21, -0.03]}}, "run_times": ["r²SCAN relaxation in VASP (120 atoms): 545 s on 32 vCPUs (AMD EPYC).", "single point in VASP (r²SCAN), 10 runs (116 to 120 atoms): 105 to 2,797 s each on 32 vCPUs (AMD EPYC, Intel Xeon).", "single points of a free atom or molecule in VASP, in several spin states (r²SCAN), 7 runs (2 to 4 atoms): 123 to 226 s each on 16 vCPUs (AMD EPYC).", "a leg of a r²SCAN trajectory in VASP, 21 runs (120 atoms): 2,081 to 5,468 s each on 32 vCPUs (AMD EPYC, Intel Xeon).", "single points in VASP (r²SCAN, r²SCAN+rVV10, PBEsol, RPBE), 2 runs (118 to 120 atoms): 228 to 1,209 s each on 32 vCPUs (AMD EPYC, Intel Xeon).", "single points of a free atom or molecule in VASP, in several spin states (r²SCAN, r²SCAN+rVV10, PBEsol, RPBE) (2 atoms): 226 s on 16 vCPUs (AMD EPYC).", "r²SCAN single point in VASP, with Bader's charges by critic2 (120 atoms): 197 s on 32 vCPUs (AMD EPYC).", "single points in VASP (r²SCAN, HSE06), 2 runs (118 to 120 atoms): 877 to 3,240 s each on 32 vCPUs (AMD EPYC, Intel Xeon).", "single points of a free atom or molecule in VASP, in several spin states (r²SCAN, HSE06) (2 atoms): 241 s on 16 vCPUs (AMD EPYC)."]}